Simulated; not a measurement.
{"formula": "HgCdTe2", "space_group": "P3m1", "property": "point defect", "of": {"defect": "Te on Cd's site"}, "method": {"name": "r²SCAN+rVV10 supercell at one k-point, searched from several starting structures in PBEsol, corrected for its size, and set against HSE06's band edges", "program": "VASP 6.6.1, with our DFT code for the band edges and the permittivity, and pydefect 0.10.1 for the correction", "known_error": "This sort of defect wasn't checked systematically, but donors' levels deeper than 0.1 eV were 0.4 eV from measured ones on average, and anion vacancies' 0.6 eV; formation energies were 0.5 eV off for Schottky and Frenkel pairs, nearly all in halides, and a like calculation of neutral oxygen vacancies was 0.8 eV off."}, "notes": ["The remaining notes are on the crystal's structure and ground state.", "With spin–orbit coupling a gap in r²SCAN+rVV10 is usually too narrow, so it needn't be nearer the real one than the gap without."], "caution": "Some of these results are doubtful; see the notes after them.", "structure": {"cell": {"a": 4.606, "c": 7.556}, "sites": [["Hg", "1a", 0, 0, 0], ["Cd", "1b", "1/3", "2/3", 0.4985], ["Te", "1a", 0, 0, 0.3747], ["Te", "1b", "1/3", "2/3", 0.8731]], "relaxed_in": "r²SCAN+rVV10", "starting_structure": "a calculated one from the Open Quantum Materials Database"}, "values": {"host_band_gap_eV": 0.61, "stable_charges": [1, 0], "further_charges_may_be_stable": true, "transition_levels": [{"charges": "+1/0", "above_valence_band_eV": 0.18, "below_conduction_band_eV": 0.44}], "formation_energy_with_fermi_level_at_valence_band_top_eV": {"+2": 1.08, "+1": 1.07, "0": 1.25}, "formation_energy_with_fermi_level_in_mid_gap_eV": 1.25, "growth_for_these_energies": {"favours_the_defect": "most", "chemical_potentials_from_elements_at_0_K_eV": {"Te": 0.0, "Cd": -1.03}, "in_equilibrium_with": ["the phases into which the crystal would decompose, in its place", "elemental Te", "solid CdTe from the Materials Project"]}, "opposite_growth": {"chemical_potentials_from_elements_at_0_K_eV": {"Te": -0.32, "Cd": -0.71}, "in_equilibrium_with": ["the phases into which the crystal would decompose, in its place", "elemental Hg", "solid CdTe from the Materials Project", "solid HgTe from the Materials Project"], "adds_to_formation_energy_eV": 0.65}, "unpaired_electrons": {"+1": 1, "0": 0}, "capture_of_a_carrier": {"charge_before": 1, "captures": "electron", "zero_phonon_line_eV": 0.44, "relaxation_energy_eV": 0.41, "mean_phonon_energy_meV": 12, "huang_rhys_factor": 33.4, "classical_barrier_to_nonradiative_capture_eV": 0.0, "emission_peak_if_radiative_eV": null, "emission_width_at_300_K_eV": null}}, "ground_state": {"method": "r²SCAN+rVV10", "program": "our DFT code", "energy_above_hull_meV_per_atom": 9, "magnetic_order": "none"}, "notes_on_the_results": {"notes": ["Charges from +4 to 0 were calculated, in a supercell of 48 atoms whose images lie 11.9 Å apart. There, at one mean-value k-point, away from Γ, VASP relaxed 19 defect structures with PBEsol, and then, with r²SCAN+rVV10, the best at each charge that the defect held. A relaxation stops, often at its first step in the second functional, once it is predicted to gain under 4 meV more in the first or 8 meV in the second, and that gain is counted. One that runs out of steps may have up to 50 meV left. The size correction (after Kumagai and Oba) uses a static permittivity of 14.0 to 14.4 by axis, from our DFT code's perturbation theory with r²SCAN. That functional gives this crystal a direct gap of only 0.24 eV, so the permittivity is a rough one, from a coarse k-mesh that avoids the points of high symmetry.", "Aligned by the mean electrostatic potential, HSE06's valence-band top lies 0.20 eV below r²SCAN+rVV10's, and its conduction-band bottom 0.21 eV above r²SCAN+rVV10's, whose gap is 0.20 eV with the supercell's settings. Spin–orbit coupling is left out, and may narrow that gap by up to a few tenths of an eV. Unless it is said below, a deep level stays put while those edges move, so its depth changes by that edge's shift.", "At a charge of +1, with one unpaired electron and 80% of the atoms' spin on two Te, it has 4 Te at 2.93 to 3.37 Å, where Cd had 4 Te at 2.82 Å, and lies 0.7 Å off the site. At a charge of 0, it has 3 Te at 2.93 to 2.96 Å, where Cd had 4 Te at 2.82 Å (of which 1 Te is now 3.70 Å away), and lies 1.1 Å off the site.", "At a charge of +2 it or the atoms near it can rearrange, but the best such structure that was found misses being stable by 0.01 eV where it comes nearest: it has 4 Te at 2.94 to 2.99 Å, where Cd had 4 Te at 2.82 Å.", "These energies put the crystal 9 meV per atom above its competing phases of other formulas, which is within the functional's error, so it is taken as level with them, which narrows the chemical potentials' range or fixes them.", "At a charge of +1 the defect can capture an electron from the conduction-band bottom, which frees 0.44 eV. The atoms then move, by 8.0 amu^½ Å in mass-weighted distance, and give 0.41 eV to phonons, so the emission peaks at 0.02 eV. Of that relaxation, 0.06 eV is the correction for the cell's size, mostly for the ions' polarisation beyond it. The motion and its forces are only those within the cell. By the forces that set off that motion, the phonons' mean energy is 12 meV, and so the Huang–Rhys factor is 33. That makes the band 0.17 eV wide at half its height in the cold, and 0.35 eV at 300 K. The two states' parabolas cross 0.00 eV up, which is the classical barrier to capture without light. Any error in HSE06's gap passes into these energies. Stiff modes rule the phonons' mean energy, so the Huang–Rhys factor is a lower bound. By these energies so much of what the capture frees goes to phonons that it would hardly give light, so its peak and width are only for information. In our tests in GaN, this method's emission peaks were 0.15 to 0.9 eV too low.", "No run was made at a negative charge, since the search stops where PBEsol shows no level of the defect's own for more electrons, so such a state isn't ruled out. Not every starting structure settled in the search for a distortion that traps an electron at a charge of +2, so a lower state at a charge of +1 may have been missed.", "These further numbers aren't settled. At a charge of +1 the search for a trapped electron found one that is bound by 0.43 eV, but its level reached the gap's other edge, where this method can't follow it.", "The level (+1/0) lies inside r²SCAN's own valence band, and would leave the gap if it moved with that edge to HSE06's. Only the nearest neighbours are listed, so longer bonds may be left out.", "Another form of this crystal is 5 meV per atom lower, so this one may be unstable to a distortion that this supercell can't hold.", "The remaining notes are on the crystal's structure and ground state.", "In r²SCAN+rVV10, a gap as narrow as this crystal's is often half the real one, or less."]}, "run_times": {"this_property": ["Our DFT code, r²SCAN single point, 2 runs (4 atoms): 4 s (75 k-points) and 8 s (320 k-points) on 4 vCPUs (AMD EPYC).", "Our DFT code, r²SCAN single point with band energies, 4 runs (4 atoms, 196 k-points): from 7 s (bands at 7 k-points) to 11 s (bands at 117 k-points) on 4 vCPUs (AMD EPYC), summing to 35 s.", "Our DFT code, HSE06 single point (4 atoms, 144 k-points): 26 s on 16 vCPUs (AMD EPYC).", "Our DFT code, HSE06 single point with band energies (4 atoms, 144 k-points, bands at 4 k-points): 45 s on 16 vCPUs (AMD EPYC).", "Our DFT code, r²SCAN DFPT permittivity and Born charges with their ground state (4 atoms, 75 k-points): 2.5 min on 4 vCPUs (AMD EPYC).", "Our DFT code, r²SCAN DFPT Γ-point phonons with their ground state (4 atoms, 75 k-points): 6.7 min on 4 vCPUs (AMD EPYC).", "pydefect, finite-size charge corrections, 24 runs: 2 to 3 s each on 4 vCPUs, summing to 57 s.", "Its runs, timed or not, include those on the perfect crystal, and any on an element, but not those behind its hull of competing phases."]}}